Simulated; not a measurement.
{"formula": "Mn3Ni9Ga4", "space_group": "Pm-3m", "property": "magnetocrystalline anisotropy and orbital moments", "method": {"name": "r²SCAN with spin–orbit coupling, by second variation with a local stand-in for r²SCAN's exchange–correlation kernel in the spins' response", "program": "dft", "known_error": "We haven't tested its orbital moments against measurements."}, "notes": ["Orbital moments are means over a site's atoms, within atomic spheres, in second variation, and positive where parallel to the atom's spin.", "The finest k-mesh has 256 points, with 110 empty bands and a smearing of 0.1 eV.", "An element's sites are numbered as they come in the structure.", "The remaining notes are on the crystal's structure and ground state.", "r²SCAN can give a metal moments that are too large, or that the real one lacks, and can choose the wrong order."], "caution": "The crystal's structure or ground state is in some doubt; see the notes after the results.", "values": {"anisotropy_constant_MJ_per_m3": null, "spin_magnetisation_T": 0.95, "orbital_moments_μB": {"spins along a": {"Mn": 0.011, "Ni1": 0.018, "Ni2": 0.03}}}, "structure": {"cell": {"a": 5.734}, "sites": [["Mn", "3c", 0, 0.5, 0.5], ["Ni", "1a", 0, 0, 0], ["Ni", "8g", 0.2459, 0.2459, 0.2459], ["Ga", "1b", 0.5, 0.5, 0.5], ["Ga", "3d", 0.5, 0, 0]], "relaxed_in": "r²SCAN", "starting_structure": "a calculated one from the Materials Project"}, "ground_state": {"method": "r²SCAN", "program": "dft", "energy_above_hull_meV_per_atom": 23, "magnetic_order": "ferromagnetic"}, "notes_on_the_results": {"notes": ["Spin–orbit coupling is added to the collinear state by second variation. In r²SCAN the spin moments within atomic spheres are Mn 3.68, Ni1 0.36, Ni2 0.51, Ga1 −0.04 μB.", "The crystal and its order are cubic, so to second order in the coupling no direction is favoured. The fourth-order constant that is left isn't calculated. In a metal it is usually some hundredths of a MJ/m³, but can be much more where an atom has a large orbital moment.", "The remaining notes are on the crystal's structure and ground state.", "Another structure of this formula, one from the Materials Project in space group P4/mmm, lies 15 meV per atom below the crystal."]}, "run_times": {"this_property": ["r²SCAN single point with force-theorem magnetic anisotropy (16 atoms, 256 k-points, spin-polarised): 44 s on 16 vCPUs (Intel Xeon)."]}}